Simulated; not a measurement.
{"formula": "SiSe", "space_group": "Imma", "property": "lattice thermal conductivity", "of": {"temperature_K": 300}, "method": {"name": "harmonic phonons by finite displacements in r²SCAN+rVV10", "program": "Our DFT code for the forces and phonopy 4.13 for the interpolation, with our own scripts for the force constants and sums", "known_error": "In our tests of r²SCAN, 11 of 136 crystals with a measured structure had an imaginary mode, and in 7 crystals whose lowest mode was at 20i to 73i cm⁻¹, VASP's lay within 9 cm⁻¹ of it."}, "notes": ["Wavevectors q are in the reciprocal axes of the conventional cell."], "caution": "Some of these results are doubtful; see the notes after them.", "values": {"conductivity_W_per_m_K": null}, "structure": {"cell": {"a": 3.503, "b": 3.964, "c": 15.145}, "sites": [["Si", "4e", 0, 0.25, 0.0426], ["Se", "4e", 0, 0.25, 0.3592]], "relaxed_in": "r²SCAN+rVV10", "starting_structure": "a calculated one from the Alexandria database"}, "ground_state": {"method": "r²SCAN+rVV10", "program": "our DFT code", "energy_above_hull_meV_per_atom": 66, "magnetic_order": "none"}, "notes_on_the_results": {"notes": ["No conductivity was calculated, since the Boltzmann equation needs every phonon to be real.", "With so small a gap the electrons are smeared by 0.15 eV, as a metal's are, which can put some of them across it.", "There are imaginary modes at 3 of the 5 wavevectors that were calculated. The lowest calculated mode is 62i cm⁻¹ at the zone-boundary point q = (0, 0, 1). It has 67% of its kinetic energy on Si and 33% on Se, and moves the atoms mostly along b. Si moves furthest. So the crystal would distort at 0 K, unless zero-point motion prevents it. Heat can make such a structure stable, which harmonic phonons can't show.", "The remaining notes are on the crystal's structure and ground state.", "In r²SCAN+rVV10, a gap as narrow as this crystal's is often half the real one, or less."]}, "run_times": {"this_property": ["Our DFT code, r²SCAN+rVV10 single point (4 atoms, 1,280 k-points): 22 s on 4 vCPUs (AMD EPYC).", "Our DFT code, r²SCAN+rVV10 single point, 20 runs: from 16 s (4 atoms, 1,280 k-points) to 43 s (8 atoms, 640 k-points) on 16 vCPUs (AMD EPYC), summing to 8.3 min.", "phonopy, phonon spectrum and thermal properties from given force constants (4 atoms): 1 s on 4 vCPUs (AMD EPYC).", "phonopy, phonon density of states from given force constants (4 atoms): 2 s on 4 vCPUs (AMD EPYC).", "Together these used 2.2 vCPU-hours."]}}